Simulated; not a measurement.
{"formula": "KBr4", "space_group": "P-1", "property": "electric field gradients and quadrupole couplings", "method": {"name": "r²SCAN+rVV10", "program": "dft", "known_error": "In our tests on 74 crystals, 83 quadrupole couplings of various elements lay typically 10% from the measured ones, and within 25% four times in five, though small ones can be far off."}, "notes": ["The gradients are for atoms at rest. Vzz is the tensor's principal value of largest size. A coupling is the size of eQVzz/h, for the isotope's tabulated quadrupole moment Q (Stone, IAEA, INDC(NDS)-0833, 2021). A site's number counts its element's sites in the structure's order.", "The remaining notes are on the crystal's structure and ground state.", "The gap of a halide in r²SCAN+rVV10 is typically 25 to 35% too narrow, by our tests."], "structure": {"cell": {"a": 4.513, "b": 8.227, "c": 9.843, "alpha": 102.45, "beta": 93.04, "gamma": 109.32}, "sites": [["K", "2i", 0.176, 0.6819, 0.7637], ["Br", "1a", 0, 0, 0], ["Br", "1h", 0.5, 0.5, 0.5], ["Br", "2i", 0.1535, 0.0264, 0.2608], ["Br", "2i", 0.3475, 0.7307, 0.4], ["Br", "2i", 0.4563, 0.5734, 0.1152]], "relaxed_in": "r²SCAN+rVV10", "starting_structure": "a calculated one from the Alexandria database"}, "values": {"sites": {"K": {"Vzz_1e21_V_per_m2": 1.27, "asymmetry": 0.52, "isotope": "39K", "quadrupole_coupling_size_MHz": 1.84, "highest_NQR_line_MHz": 0.963}, "Br1": {"Vzz_1e21_V_per_m2": 101, "asymmetry": 0.05, "Vzz_axis": "towards a neighbouring Br", "isotope": "79Br", "quadrupole_coupling_size_MHz": 751, "highest_NQR_line_MHz": 375}, "Br2": {"Vzz_1e21_V_per_m2": 96.8, "asymmetry": 0.07, "Vzz_axis": "towards a neighbouring Br", "isotope": "79Br", "quadrupole_coupling_size_MHz": 722, "highest_NQR_line_MHz": 361}, "Br3": {"Vzz_1e21_V_per_m2": 53.4, "asymmetry": 0.07, "Vzz_axis": "towards a neighbouring Br", "isotope": "79Br", "quadrupole_coupling_size_MHz": 399, "highest_NQR_line_MHz": 199}, "Br4": {"Vzz_1e21_V_per_m2": 46.0, "asymmetry": 0.64, "Vzz_axis": "towards a neighbouring Br", "isotope": "79Br", "quadrupole_coupling_size_MHz": 343, "highest_NQR_line_MHz": 183}, "Br5": {"Vzz_1e21_V_per_m2": 89.0, "asymmetry": 0.06, "Vzz_axis": "towards a neighbouring Br", "isotope": "79Br", "quadrupole_coupling_size_MHz": 664, "highest_NQR_line_MHz": 332}}}, "ground_state": {"method": "r²SCAN+rVV10", "program": "dft", "energy_above_hull_meV_per_atom": 32, "magnetic_order": "none"}, "notes_on_the_results": {"notes": ["By Löwdin's projections, Br1's p orbital along the axis of Vzz holds 1.12 electrons, and the two across it 1.97 each on average; Br2's p orbital along the axis of Vzz holds 1.15 electrons, and the two across it 1.97 each on average; Br5's p orbital along the axis of Vzz holds 1.19 electrons, and the two across it 1.97 each on average. These counts move charge from anions to cations, so they compare only between sites with like neighbours, and to about 0.03 electron. In our tests such counts followed large changes of a gradient, but not always those of about 10%."]}, "run_times": {"this_property": ["r²SCAN+rVV10 single point with electric field gradients (10 atoms, 140 k-points): 13 s on 16 vCPUs (Intel Xeon).", "r²SCAN+rVV10 single point (10 atoms, 140 k-points): 21 s on 16 vCPUs (Intel Xeon).", "Together these used 9.1 vCPU-minutes."]}}